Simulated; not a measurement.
{"formula": "La3Ga2Ge3", "space_group": "Cmcm", "property": "relaxed structure and formation energy", "method": {"name": "r²SCAN", "program": "dft", "known_error": "On alloys and other crystals with few anions or none in our tests, it missed measured formation enthalpies by 0.05 eV per atom and volumes by 1.5% on average. Its competing phases and elements may have used any of our builds. Put on one zero, their energies agreed within 0.13 meV per atom in nine of ten, but about one magnetic run in fifty ended in another state."}, "notes": ["A learned potential took the relaxation's first steps, and DFT finished it. No distortion of lower symmetry was looked for, except any that an order of spins or orbitals brings, so the crystal may be unstable against one.", "The hull is built from a list of measured and predicted phases of these elements, in the same method. Most of those were relaxed by a learned potential and then loosely by DFT, which in a few left the potential's cell as it was.", "The states at the Fermi level are averaged over about 0.1 eV.", "A label such as La1 counts that element's sites, in the structure's order.", "The formation energy is relative to double hcp La, α-Ga and diamond Ge."], "values": {"formation_energy_eV_per_atom": -0.869, "energy_above_hull_meV_per_atom": 12, "cohesive_energy_eV_per_atom": 4.51, "band_gap_eV": 0.0, "states_at_fermi_level_per_eV_per_atom": 0.31, "unenhanced_sommerfeld_coefficient_mJ_per_K2_per_mol_of_atoms": 0.73, "density_g_per_cm3": 6.66, "volume_Å3_per_atom": 24.13, "magnetic_order": "none", "dimensions_of_bonding": 3, "is_polar": false, "nearest_neighbours_Å": {"Ga–Ge": 2.66, "Ge–Ge": 2.66, "La–Ga": 3.06, "La–Ge": 3.15}, "neighbours": {"La1": "4 Ga (2 at 3.06 and 2 at 3.33 Å), 5 Ge (1 at 3.17, 2 at 3.22 and 2 at 3.50 Å) and 4 La at 4.02 Å", "La2": "6 Ge (2 at 3.15, 2 at 3.19 and 2 at 3.36 Å), 4 Ga (2 at 3.23 and 2 at 3.36 Å) and 7 La at 4.01 to 4.19 Å", "Ga": "3 Ge (2 at 2.66 and 1 at 2.76 Å), 6 La at 3.06 to 3.36 Å and 1 Ga at 3.27 Å", "Ge1": "2 Ge at 2.66 Å, 2 Ga at 2.76 Å and 5 La (1 at 3.17 and 4 at 3.19 Å)", "Ge2": "2 Ga at 2.66 Å, 1 Ge at 2.66 Å and 6 La at 3.15 to 3.50 Å"}, "lowest_mixture_of_other_formulas": [{"formula": "LaGaGe", "space_group": "P3m1", "share_of_atoms": 0.75, "formation_energy_eV_per_atom": -0.86, "structure_is_from": "Alexandria"}, {"formula": "LaGe", "space_group": "Cmcm", "share_of_atoms": 0.25, "formation_energy_eV_per_atom": -0.942, "structure_is_from": "the Materials Project"}], "energy_above_that_mixture_meV_per_atom": 12}, "structure": {"cell": {"a": 9.883, "b": 7.981, "c": 9.79}, "sites": [["La", "4c", 0, 0.1558, 0.25], ["La", "8e", 0.2971, 0, 0], ["Ga", "8f", 0, 0.1909, 0.5609], ["Ge", "4c", 0, 0.5531, 0.25], ["Ge", "8g", 0.1921, 0.7873, 0.25]], "relaxed_in": "r²SCAN", "before_relaxation": {"source": "a guess, made by putting other elements into another crystal's structure, and relaxing or resizing it with learned potentials", "space_group": "Cmcm", "cell": {"a": 9.927, "b": 7.97, "c": 9.819}, "sites": [["La", "4c", 0, 0.1575, 0.25], ["La", "8e", 0.2984, 0, 0], ["Ga", "8f", 0, 0.1873, 0.5613], ["Ge", "4c", 0, 0.554, 0.25], ["Ge", "8g", 0.1905, 0.7869, 0.25]]}}, "notes_on_the_results": {"notes": ["Another structure of this formula, one built by analogy with a form of Tm₃Ga₂Ge₃, in space group I4cm, lies 14 meV per atom above the crystal.", "The relaxed crystal is itself among the listed phases, one built by analogy with a form of Er₃Ga₂Ge₃.", "No lower state came from starting with parallel spins."]}, "run_times": {"relaxation_and_ground_state": ["The learned potential PET-MAD, first guess at the structure, which DFT may not use (16 atoms): 12 s on 4 vCPUs (AMD EPYC).", "r²SCAN single point, 2 runs (16 atoms): 15 s (96 k-points, light settings) and 27 s (32 k-points, spin-polarised) on 4 vCPUs (AMD EPYC).", "r²SCAN single point, 3 runs (16 atoms): from 11 s (96 k-points, spin-polarised, light settings) to 14 s (240 k-points) on 16 vCPUs (AMD EPYC), summing to 37 s.", "r²SCAN relaxation (16 atoms, 108 k-points, 5 steps): 18 s on 16 vCPUs (AMD EPYC).", "r²SCAN single point with band energies (16 atoms, 144 k-points, bands at 147 k-points): 33 s on 16 vCPUs (AMD EPYC).", "Together these used 27 vCPU-minutes."]}}